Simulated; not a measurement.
{"formula": "Ti6FeRu5", "space_group": "Immm", "property": "Mössbauer parameters", "of": {"nucleus": "57Fe"}, "method": {"name": "r²SCAN", "program": "dft", "known_error": "In our tests its isomer shifts missed 37 measured ones by 0.07 mm/s on average, and its splittings were typically a quarter off, but far more in FeSi, FeP and FeSe and where d orbitals are nearly degenerate."}, "notes": ["The parameters are for atoms at rest. Velocities are for the γ ray of 14.41 keV. The splitting has the sign of eQVzz, for the excited level's tabulated quadrupole moment Q of +160 mb (Stone, IAEA, INDC(NDS)-0833, 2021).", "The isomer shift is against α-iron, at room temperature, from the density at the nucleus by a straight line that is fitted to the measured shifts of 37 sites.", "The remaining notes are on the crystal's structure and ground state.", "r²SCAN puts the magnetic metals Cr, Fe and Co too low in energy beside many of their compounds, so one that has been made can seem unstable, most of all where that element is among its competing phases."], "structure": {"cell": {"a": 4.31, "b": 6.1, "c": 12.926}, "sites": [["Ti", "4g", 0, 0.2461, 0], ["Ti", "8l", 0, 0.2521, 0.3351], ["Fe", "2b", 0, 0.5, 0.5], ["Ru", "2c", 0.5, 0.5, 0], ["Ru", "4i", 0, 0, 0.1655], ["Ru", "4j", 0.5, 0, 0.3332]], "relaxed_in": "r²SCAN", "starting_structure": "a calculated one from the Alexandria database"}, "values": {"sites": {"Fe": {"isomer_shift_mm_per_s": -0.09, "quadrupole_splitting_mm_per_s": -0.05, "Vzz_1e21_V_per_m2": -0.3, "asymmetry": 0.71, "Vzz_axis": "along a"}}}, "ground_state": {"method": "r²SCAN", "program": "dft", "energy_above_hull_meV_per_atom": 9, "magnetic_order": "none"}, "notes_on_the_results": {"notes": ["By Löwdin's projections, Fe's d orbitals hold 6.97 electrons, and dxy + dx²−y² − (dxz + dyz)/2 − dz² is −0.01, with z along the axis of Vzz. These counts move charge from anions to cations, so they compare only between sites with like neighbours, and to about 0.03 electron. A positive imbalance makes Vzz more positive, but uneven p orbitals, which aren't counted, often outweigh it."]}, "run_times": {"this_property": ["r²SCAN single point with electric field gradients, 2 runs (12 atoms): 12 s (540 k-points) and 21 s (1,125 k-points) on 16 vCPUs (AMD EPYC).", "r²SCAN single point (12 atoms, 540 k-points): 16 s on 16 vCPUs (AMD EPYC).", "Together these used 13 vCPU-minutes."]}}